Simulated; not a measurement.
{"formula": "Co3Ga2Ge", "space_group": "Cmmm", "property": "surface energy and work function", "of": {"face": "(0 1 0)", "termination": "Ga, with Co at 0.12 Å beneath it as cut"}, "method": {"name": "r²SCAN on a slab", "program": "dft", "known_error": "In our r²SCAN tests on four faces of Fe and Ni, work functions were 0.25 to 1.0 eV too low, and Fe's mean surface energy matched measurement; other magnets' are untested."}, "notes": ["The slab was started in the crystal's magnetic order, and no other was tried at the face.", "The surface stress is rough: in our test on one face of a metal, it went from 0.8 to 1.9 N/m with the mesh and the thickness.", "The moments are sizes, for each element's outermost atoms, however deep those lie. Each is within a sphere whose radius is about 0.4 of its atom's shortest bond, so a change in that bond at the face changes the value by that alone.", "The cut breaks 34.6 Co–Ga (2.50 Å) and 17.3 Ga–Ga (2.79 Å) bonds per nm², for the two new faces together.", "The slab is bare and stoichiometric. A learned potential (PET-OMat) chose its cut and starting positions, from which r²SCAN relaxed it. A reconstruction may have been missed, and no other thickness was tried.", "The remaining notes are on the crystal's structure and ground state.", "r²SCAN puts the magnetic metals Cr, Fe and Co too low in energy beside many of their compounds, so one that has been made can seem unstable, most of all where that element is among its competing phases.", "r²SCAN can give a metal moments that are too large, or that the real one lacks, and can choose the wrong order."], "values": {"surface_energy_J_per_m2": 1.42, "work_function_eV": 4.72, "tensile_surface_stress_averaged_over_directions_N_per_m": 4.3, "outer_atoms_move_out_from_slab_middle_A": {"Ga": 0.13}, "moment_within_spheres_of_topmost_atoms_μB": {"Co": 0.74}, "their_moment_within_spheres_in_the_crystal_μB": {"Co": 0.76}}, "structure": {"cell": {"a": 4.045, "b": 12.151, "c": 2.857}, "sites": [["Co", "2a", 0, 0, 0], ["Co", "4i", 0, 0.3396, 0], ["Ga", "4j", 0, 0.1706, 0.5], ["Ge", "2c", 0.5, 0, 0.5]], "relaxed_in": "r²SCAN", "starting_structure": "a calculated one from the Alexandria database", "slab": {"atoms": 12, "thickness_A": 12.2, "surface_cell": {"a": 2.86, "b": 4.04, "gamma": 90.0}}}, "ground_state": {"method": "r²SCAN", "program": "dft", "energy_above_hull_meV_per_atom": 56, "magnetic_order": "ferromagnetic"}, "run_times": {"this_property": ["The learned potential PET-OMat, first guess at the structure, which DFT may not use (6 atoms): 10 s on 4 vCPUs (AMD EPYC).", "The learned potential PET-OMat, screening and relaxations of candidate slabs, 4 runs (at most 96 atoms): from 28 s (1 face) to 3.3 min (13 faces) on 16 vCPUs, summing to 5.2 min.", "r²SCAN relaxation in a fixed cell (12 atoms, 117 k-points, spin-polarised, cell with vacuum, 4 steps): 75 s on 4 vCPUs (Intel Xeon Platinum 8488C).", "r²SCAN relaxation in a fixed cell, 3 runs (spin-polarised, cell with vacuum): from 2.4 min (18 atoms, 78 k-points, 8 steps) to 13 min (48 atoms, 28 k-points, 9 steps) on 16 vCPUs, summing to 22 min.", "r²SCAN single point (12 atoms, 266 k-points, spin-polarised, cell with vacuum): 95 s on 4 vCPUs (Intel Xeon 6975P-C).", "r²SCAN single point, 7 runs (spin-polarised): from 42 s (6 atoms, 2,907 k-points) to 6.6 min (36 atoms, 100 k-points, cell with vacuum) on 16 vCPUs, summing to 21 min.", "Together these used 13 vCPU-hours.", "These runs were for 4 cuts of its faces together."]}}